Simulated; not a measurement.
{"material": "amorphous SiO₂/largely crystalline HfO₂ with an oxide layer of 75% Tc and 25% Ge", "family": "dipole layers between amorphous silica and largely crystalline hafnia", "design": {"dopant": "Ge", "codopant": "Tc", "share": 75}, "added_cations_1e14_per_cm2": {"Ge": 1.81, "Tc": 5.44}, "method": "Learned potentials made this structure. NEP89 quenched the two films, and PET-MAD relaxed them, and then, with every mass set to 25 u, melted the middle of the stack at 5000 K, held it at 3200 K for 4.5 ps, cooled it to 1400 K in 9 ps and then to 100 K, and relaxed it. r²SCAN at 500 eV (PAW, Γ point, dipole correction) then relaxed it for up to 12 steps, towards 0.12 eV/Å. Atoms tagged 0 stayed where the potentials put them, and those tagged 2 moved as one body. The undoped stacks' and crystalline oxides' values were calculated beforehand in the DFT code, with the same PAW files. A threshold shift is the vacuum step of a blank, which is the same stack with a layer of HfO₂, less this stack's. In trials with Tc alone, no chain of bonds joined the silica to the hafnia in 8 of 11 cells. The shift of such a cell is that of two separate faces with the oxide between them, and not of a bonded gate stack.", "check_against_measurements": "This method missed its check: for six elements, differences between mean shifts were 0.32 V off, where 0.25 was allowed and predicting no change gives 0.44. That supports a large change's direction, and not its size. The other quantities are unchecked. No measured shift was compared for Ge. No measured shift was compared for Tc.", "limits": "There is no silicon channel, gate metal or fixed charge, and the layer was put at the interface by hand. The potentials have no explicit long-range electrostatics. PET-MAD's energies favour large dipoles more than r²SCAN's do, so it probably exaggerates differences between layers. The slab's free faces can set its gap. The melt's height is fixed by an assumed volume for each oxide, which the added thickness mostly repeats.", "note": "This is one small glass. Its step scatters from glass to glass by 0.6 to 1.2 V, depending on the layer, so only the mean of many is a prediction. A state's shares are as the DFT code divides it among the atoms, and another division would give other shares.", "zero_of_the_shifts": "The blank only adds HfO₂ to HfO₂, which should shift nothing, yet its vacuum step lies 0.26 ± 0.05 V from that of the stack with no layer, for an unknown cause. So the zero of these shifts is unsure by about that much, and those from the blank were mostly more negative than the measured ones.", "r2SCAN": {"vacuum_step_hafnia_less_silica_eV": -0.271, "slab_gap_eV": 1.174, "highest_filled_state_shares": {"Si": 0.0, "O": 0.95, "Hf": 0.05, "Ge": 0.0, "Tc": 0.0}, "lowest_empty_state_shares": {"Si": 0.0, "O": 0.48, "Hf": 0.03, "Ge": 0.0, "Tc": 0.49}, "threshold_shift_V": -1.751, "largest_force_left_eV_per_angstrom": 0.866, "dopants": {"Ge": {"effective_coordination_number": 3.95, "oxygen_bond_angstrom": 1.75, "share_of_its_oxygens_on_Si": 0.25, "share_of_its_oxygens_on_Hf": 0.75}, "Tc": {"effective_coordination_number": 4.05, "oxygen_bond_angstrom": 1.734, "share_of_its_oxygens_on_Si": 0.08, "share_of_its_oxygens_on_Hf": 0.54}}, "Si_O_Si_bridges": 44, "oxygens_on_one_Si": 8, "O_O_bonds": 0}, "structure_from_the_learned_potentials": {"cell_angstrom": [10.5, 10.5, 32.0], "elements": "Si O Si O Si O Si Si O O O Si O Si O O O Si O O O O Si O Si O O O O Si O O O O O O Si Si Si Si Si O O O O O Si O O O O O O O O O Si O O O Si Si O O O Si O Si O O Si Si O O Hf Hf O O Hf O Hf O O O O Hf Hf O Hf O Hf O O Hf O O O O O Hf O Hf O O O O Hf O O O O Hf O O Hf O O Hf Hf O O Hf O Hf Hf O Hf O O O Hf O O O Hf O O O O O O Hf Hf O O O Ge O O Tc Tc O O O O O Tc O O O O O Tc O O Tc O O Ge O O O O Tc O O O", "tags": "010100001111110111111101100110010010111010000111100000100001010011010010121221122121122112221112211121211111221211112211122212121221221222121222111111111111111111111111111111111", "positions_angstrom": [[3.743, 9.258, 7.473], [3.86, 3.96, 10.976], [0.996, 9.025, 6.631], [3.235, 4.456, 13.693], [5.669, 6.847, 7.639], [3.729, 0.395, 7.686], [1.188, 6.043, 6.312], [9.689, 3.949, 6.08], [10.199, 9.002, 12.133], [0.186, 6.033, 19.223], [7.381, 3.822, 12.694], [8.733, 1.408, 9.531], [0.733, 7.549, 10.248], [2.001, 3.412, 13.804], [6.398, 7.084, 9.064], [6.09, 4.239, 14.984], [6.103, 0.19, 17.443], [6.431, 4.837, 13.545], [0.377, 4.7, 10.146], [9.288, 0.33, 10.611], [5.24, 5.459, 12.612], [2.756, 2.006, 13.475], [3.985, 4.706, 6.433], [7.442, 6.164, 13.808], [2.567, 0.998, 12.233], [5.349, 4.508, 5.507], [6.988, 3.467, 7.341], [8.555, 2.794, 10.388], [8.758, 0.622, 18.099], [10.188, 5.199, 8.746], [9.614, 4.097, 7.708], [0.918, 0.996, 12.167], [8.946, 6.193, 9.03], [3.477, 3.138, 6.672], [0.979, 3.87, 12.599], [4.702, 2.614, 8.753], [3.725, 4.98, 12.237], [9.991, 7.579, 11.38], [4.498, 2.604, 10.381], [4.295, 1.884, 7.369], [7.291, 3.541, 11.093], [2.595, 9.152, 6.323], [4.532, 5.652, 7.683], [8.241, 4.316, 5.375], [0.747, 9.041, 8.242], [3.496, 1.436, 10.949], [0.942, 5.17, 11.618], [8.381, 7.48, 10.993], [10.359, 6.241, 12.217], [8.18, 1.117, 6.337], [0.695, 7.567, 5.964], [9.844, 1.242, 8.346], [0.072, 10.287, 6.143], [0.232, 5.026, 5.494], [1.479, 9.97, 10.428], [2.716, 5.594, 5.908], [6.854, 4.629, 6.19], [5.634, 1.477, 6.556], [7.288, 1.22, 8.748], [6.015, 2.55, 10.943], [9.772, 1.103, 6.695], [0.158, 10.344, 11.332], [5.046, 8.304, 7.136], [3.22, 8.6, 8.866], [7.126, 5.028, 10.458], [7.646, 6.466, 9.921], [6.85, 6.189, 6.699], [1.662, 8.678, 9.485], [0.929, 5.877, 7.923], [10.278, 2.436, 5.896], [8.992, 0.874, 16.441], [7.044, 1.832, 7.251], [1.475, 1.66, 22.668], [3.051, 3.103, 24.612], [7.635, 9.213, 17.58], [1.802, 6.595, 26.199], [5.906, 4.849, 26.622], [10.025, 3.484, 20.866], [5.093, 9.996, 22.232], [0.656, 4.846, 26.625], [1.803, 3.097, 26.199], [5.414, 3.35, 18.092], [8.3, 3.096, 24.613], [4.659, 1.118, 19.356], [2.877, 8.306, 15.004], [9.714, 8.345, 25.094], [7.052, 3.098, 26.199], [0.309, 8.734, 19.451], [3.42, 3.096, 22.299], [0.658, 8.346, 26.619], [4.465, 8.349, 25.094], [5.58, 10.099, 24.809], [4.328, 4.829, 23.034], [6.515, 3.92, 19.998], [3.388, 9.932, 17.666], [0.658, 1.348, 26.622], [8.3, 6.6, 24.612], [2.556, 2.198, 20.58], [2.079, 4.567, 21.969], [6.9, 3.553, 16.719], [3.099, 4.851, 26.571], [3.235, 6.497, 22.395], [0.328, 6.594, 24.809], [0.06, 1.086, 16.077], [2.668, 4.716, 18.73], [1.405, 7.0, 21.868], [5.786, 7.355, 20.04], [9.072, 8.386, 23.021], [0.33, 3.098, 24.808], [3.049, 10.097, 24.611], [4.69, 3.507, 20.7], [9.715, 4.845, 25.096], [9.647, 4.978, 22.935], [7.042, 10.272, 22.121], [3.536, 2.914, 18.962], [4.21, 6.04, 16.771], [8.35, 1.351, 26.57], [1.801, 10.096, 26.196], [9.36, 2.364, 19.24], [4.444, 1.296, 22.871], [6.651, 5.76, 19.349], [9.715, 1.348, 25.095], [5.907, 1.347, 26.624], [7.051, 6.598, 26.198], [8.624, 3.192, 22.334], [3.1, 8.348, 26.569], [0.423, 5.401, 21.279], [3.099, 1.349, 26.564], [6.544, 7.564, 21.854], [8.346, 4.849, 26.567], [4.465, 4.849, 25.095], [7.945, 3.585, 18.461], [8.35, 8.348, 26.571], [8.299, 10.099, 24.613], [8.031, 6.565, 22.518], [5.579, 3.098, 24.81], [3.05, 6.598, 24.612], [5.908, 8.35, 26.622], [1.456, 6.027, 16.465], [0.326, 10.096, 24.809], [4.254, 8.347, 22.98], [4.467, 1.348, 25.093], [7.053, 10.098, 26.2], [5.579, 6.6, 24.808], [7.734, 2.359, 20.709], [8.054, 8.448, 19.497], [1.049, 2.43, 16.66], [7.26, 4.663, 21.903], [5.766, 8.436, 18.234], [8.222, 6.658, 15.344], [2.721, 6.114, 17.572], [5.19, 8.203, 13.551], [9.203, 6.703, 20.911], [9.687, 7.29, 14.908], [8.463, 9.957, 15.909], [7.089, 7.749, 16.064], [4.796, 10.107, 18.504], [2.559, 10.065, 21.17], [9.158, 1.311, 23.007], [0.011, 3.15, 17.846], [1.278, 3.412, 15.225], [4.129, 6.599, 20.659], [1.257, 0.638, 21.288], [2.587, 2.114, 17.391], [9.233, 7.624, 17.498], [3.974, 9.218, 14.115], [3.124, 10.026, 12.69], [2.454, 5.865, 11.683], [8.659, 10.093, 22.722], [10.386, 10.109, 21.772], [2.628, 7.57, 18.42], [8.324, 5.179, 16.246], [4.96, 9.385, 20.302], [9.702, 7.531, 19.212], [4.659, 10.382, 15.112], [0.471, 1.078, 19.765], [8.0, 2.104, 16.041]]}, "structure_after_r2SCAN": {"cell_angstrom": [10.5, 10.5, 32.0], "elements": "Si O Si O Si O Si Si O O O Si O Si O O O Si O O O O Si O Si O O O O Si O O O O O O Si Si Si Si Si O O O O O Si O O O O O O O O O Si O O O Si Si O O O Si O Si O O Si Si O O Hf Hf O O Hf O Hf O O O O Hf Hf O Hf O Hf O O Hf O O O O O Hf O Hf O O O O Hf O O O O Hf O O Hf O O Hf Hf O O Hf O Hf Hf O Hf O O O Hf O O O Hf O O O O O O Hf Hf O O O Ge O O Tc Tc O O O O O Tc O O O O O Tc O O Tc O O Ge O O O O Tc O O O", "tags": "010100001111110111111101100110010010111010000111100000100001010011010010121221122121122112221112211121211111221211112211122212121221221222121222111111111111111111111111111111111", "positions_angstrom": [[3.743, 9.258, 7.473], [3.977, 4.198, 10.769], [0.996, 9.025, 6.631], [3.438, 4.482, 13.494], [5.669, 6.847, 7.639], [3.729, 0.395, 7.686], [1.188, 6.043, 6.312], [9.689, 3.949, 6.08], [10.213, 9.042, 12.126], [0.366, 6.672, 19.222], [7.38, 4.011, 12.671], [8.729, 1.425, 9.536], [0.732, 7.581, 10.242], [2.113, 3.615, 13.809], [6.398, 7.084, 9.064], [6.153, 4.676, 14.911], [6.384, 0.838, 17.492], [6.471, 5.142, 13.429], [0.388, 4.722, 10.148], [9.296, 0.355, 10.61], [5.291, 5.726, 12.451], [2.651, 2.098, 13.607], [3.985, 4.706, 6.433], [7.489, 6.496, 13.608], [2.53, 1.165, 12.302], [5.349, 4.508, 5.507], [6.988, 3.467, 7.341], [8.537, 2.807, 10.403], [8.956, 1.175, 17.97], [10.188, 5.199, 8.746], [9.614, 4.097, 7.708], [0.902, 1.054, 12.167], [8.946, 6.193, 9.03], [3.477, 3.138, 6.672], [1.058, 3.988, 12.608], [4.702, 2.614, 8.753], [3.81, 5.147, 12.076], [9.991, 7.629, 11.363], [4.504, 2.731, 10.369], [4.295, 1.884, 7.369], [7.286, 3.595, 11.101], [2.595, 9.152, 6.323], [4.532, 5.652, 7.683], [8.241, 4.316, 5.375], [0.747, 9.041, 8.242], [3.42, 1.699, 11.031], [0.968, 5.253, 11.596], [8.384, 7.522, 10.966], [10.36, 6.293, 12.2], [8.18, 1.117, 6.337], [0.695, 7.567, 5.964], [9.844, 1.242, 8.346], [0.072, 10.287, 6.143], [0.232, 5.026, 5.494], [1.487, 10.01, 10.417], [2.716, 5.594, 5.908], [6.854, 4.629, 6.19], [5.634, 1.477, 6.556], [7.288, 1.22, 8.748], [5.998, 2.609, 10.984], [9.772, 1.103, 6.695], [0.174, 10.388, 11.331], [5.046, 8.304, 7.136], [3.22, 8.6, 8.866], [7.122, 5.042, 10.394], [7.651, 6.487, 9.912], [6.85, 6.189, 6.699], [1.667, 8.708, 9.49], [0.929, 5.877, 7.923], [10.278, 2.436, 5.896], [9.091, 1.416, 16.308], [7.044, 1.832, 7.251], [1.509, 2.33, 22.681], [2.949, 3.704, 24.536], [7.867, 9.755, 17.561], [1.7, 7.196, 26.122], [5.803, 5.45, 26.546], [9.998, 4.082, 20.801], [4.702, 10.622, 22.076], [0.553, 5.447, 26.549], [1.7, 3.698, 26.122], [5.465, 3.789, 18.011], [8.198, 3.698, 24.537], [4.688, 1.654, 19.35], [3.215, 9.016, 15.303], [9.612, 8.946, 25.018], [6.95, 3.699, 26.123], [0.622, 9.312, 19.466], [3.398, 3.719, 22.204], [0.556, 8.947, 26.543], [4.362, 8.95, 25.018], [5.477, 10.7, 24.733], [4.29, 5.434, 22.961], [6.528, 4.473, 19.879], [3.718, 10.514, 17.438], [0.555, 1.949, 26.545], [8.197, 7.201, 24.536], [2.501, 2.908, 20.47], [2.026, 5.185, 21.948], [6.942, 4.023, 16.672], [2.996, 5.452, 26.495], [3.123, 7.077, 22.365], [0.226, 7.195, 24.733], [0.14, 1.651, 15.885], [2.816, 5.258, 18.354], [1.28, 7.602, 21.913], [5.544, 7.822, 19.892], [8.864, 9.062, 22.841], [0.228, 3.699, 24.732], [2.947, 10.698, 24.535], [4.716, 4.086, 20.604], [9.613, 5.446, 25.019], [9.566, 5.567, 22.865], [6.686, 10.892, 22.023], [3.552, 3.432, 18.919], [4.321, 6.374, 16.232], [8.247, 1.952, 26.494], [1.699, 10.697, 26.12], [9.409, 2.902, 19.196], [4.348, 1.959, 22.845], [6.496, 6.29, 19.139], [9.613, 1.949, 25.019], [5.805, 1.948, 26.548], [6.949, 7.199, 26.121], [8.592, 3.753, 22.223], [2.997, 8.949, 26.493], [0.383, 5.987, 21.254], [2.997, 1.95, 26.488], [6.47, 7.982, 21.608], [8.244, 5.45, 26.491], [4.362, 5.45, 25.019], [8.018, 4.145, 18.365], [8.248, 8.949, 26.495], [8.197, 10.7, 24.537], [7.99, 7.146, 22.373], [5.476, 3.699, 24.734], [2.948, 7.199, 24.536], [5.806, 8.951, 26.545], [1.544, 6.808, 16.309], [0.224, 10.698, 24.733], [4.166, 8.912, 22.889], [4.365, 1.949, 25.017], [6.951, 10.699, 26.124], [5.476, 7.201, 24.731], [7.748, 2.896, 20.597], [8.419, 9.25, 19.503], [1.157, 2.882, 16.639], [7.26, 5.209, 21.75], [6.014, 9.016, 18.131], [8.248, 7.055, 15.139], [2.966, 6.643, 17.223], [5.214, 8.365, 13.54], [9.198, 7.274, 20.784], [9.722, 7.701, 14.764], [8.541, 10.491, 15.811], [7.257, 8.19, 15.947], [5.024, 10.714, 18.436], [2.896, 10.88, 21.042], [9.1, 1.748, 22.776], [0.15, 3.618, 17.837], [1.546, 3.925, 15.265], [3.933, 7.092, 20.59], [1.363, 1.186, 21.399], [2.642, 2.461, 17.405], [9.469, 8.281, 17.472], [4.22, 9.609, 14.1], [3.179, 10.21, 12.695], [2.466, 5.976, 11.624], [8.207, 10.691, 22.734], [11.04, 10.397, 22.108], [3.257, 8.022, 18.198], [8.403, 5.666, 16.143], [4.983, 9.861, 20.135], [9.924, 8.197, 19.183], [5.163, 10.851, 14.713], [0.27, 1.537, 20.051], [8.09, 2.64, 15.934]]}, "run_times": ["melt and quench of 2 cells with the learned potential PET-MAD, 64 runs (177 atoms): 2,318 to 9,558 s each on 4 vCPUs (AMD EPYC, Intel Xeon).", "r²SCAN relaxation, 124 runs (177 atoms): 171 to 2,116 s each on 16 vCPUs (AMD EPYC, Intel Xeon).", "HSE06 single point, 3 runs (177 atoms): 938 to 993 s each on 16 vCPUs (AMD EPYC)."]}